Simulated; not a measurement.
{"formula": "CsCrO3Cl", "space_group": "Pnma", "property": "elastic stiffness", "method": {"name": "r²SCAN, from the stresses under strains of about 1% with the atoms relaxed, at 0 K", "program": "dft", "known_error": "In our tests of r²SCAN on semiconductors and insulators without moments, the bulk modulus was typically 6% from the measured one (167 crystals), and the shear modulus 4%, mostly too high (57)."}, "notes": ["The constants are the independent ones, in Voigt's notation, with x along a and y in the plane of a and b.", "The first three moduli are a polycrystal's, as Hill's means of Reuss's and Voigt's bounds, and they give the sound speeds and the Debye temperature. The hydrostatic bulk modulus is a single crystal's, in the limit of zero pressure. The minimum conductivity is Cahill's estimate of what vibrations alone would carry in the same solid fully disordered, at high temperature, and isn't the crystal's.", "An elastically stable crystal can still have unstable vibrations.", "The remaining notes are on the crystal's structure and ground state.", "In a chromate or an alkali metal's vanadate, the gap in r²SCAN can be too wide, as four were by 15 to 23% in our tests."], "values": {"bulk_modulus_GPa": 14.1, "shear_modulus_GPa": 7.2, "young_modulus_GPa": 18.4, "poisson_ratio": 0.28, "elastically_stable": true, "elastic_constants_GPa": {"C11": 23.0, "C12": 11.9, "C13": 8.1, "C22": 24.6, "C23": 6.0, "C33": 27.5, "C44": 3.8, "C55": 7.7, "C66": 10.8}, "density_g_per_cm3": 3.41, "hydrostatic_bulk_modulus_GPa": 14.1, "bulk_modulus_bounds_GPa": [14.1, 14.1], "shear_modulus_bounds_GPa": [6.6, 7.7], "universal_anisotropy_index": 0.86, "bulk_over_shear_modulus": 1.97, "young_moduli_along_x_y_z_GPa": [16.2, 18.3, 24.5], "linear_compressibilities_along_x_y_z_per_TPa": [22.5, 23.8, 24.5], "longitudinal_sound_speed_km_per_s": 2.63, "transverse_sound_speed_km_per_s": 1.45, "mean_sound_speed_km_per_s": 1.61, "debye_temperature_K": 172, "minimum_lattice_thermal_conductivity_W_per_m_K": 0.39}, "structure": {"cell": {"a": 9.88, "b": 6.018, "c": 8.779}, "sites": [["Cs", "4c", 0.2086, 0.25, 0.1171], ["Cr", "4c", 0.0166, 0.25, 0.7363], ["Cl", "4c", 0.1084, 0.25, 0.5101], ["O", "4c", 0.3558, 0.25, 0.7834], ["O", "8d", 0.0643, 0.0312, 0.8249]], "relaxed_in": "r²SCAN", "starting_structure": "a calculated one from the Materials Project"}, "ground_state": {"method": "r²SCAN", "program": "dft", "energy_above_hull_meV_per_atom": 0, "magnetic_order": "none"}, "run_times": {"this_property": ["r²SCAN relaxation in a fixed cell for the elastic constants, 7 runs (24 atoms, 54 k-points): from 12 s (2 steps) to 28 s (6 steps) on 16 vCPUs (AMD EPYC), summing to 2.8 min."]}}